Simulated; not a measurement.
{"formula": "MnPtIrO6", "space_group": "P-31c", "property": "Mössbauer parameters", "of": {"nucleus": "193Ir"}, "method": {"name": "r²SCAN", "program": "dft", "known_error": "These runs use the DFT code's usual PAW data, as the ground state did."}, "notes": ["The hyperfine field rests on the calculated magnetic order, leaves out its orbital and dipolar parts, which can be as large, and isn't given as a value. It has hardly been tested at this nucleus, and may be several times off.", "Spin–orbit coupling is left out, which can move the gradients at and beside Pt and Ir. In our tests it moved some heavy elements' by next to nothing, and Bi's in Bi₂Se₃ by over half.", "The gradients are those of the magnetic state, whose order, uneven filling of the orbitals or slight distortion can give a site a gradient or an asymmetry that the structure's symmetry forbids.", "The gradient at Ir depends on how its open d shell is filled, which spin–orbit coupling, left out here, can change. In our tests on four salts of Fe with nearly degenerate d orbitals, the splittings were mostly 1.6 to 3 times too large.", "The remaining notes are on the crystal's structure and ground state.", "The magnetic orders were compared without spin–orbit coupling, which is strong on Ir, and can change which is lowest.", "r²SCAN+U can choose the wrong magnetic order, or give one to a crystal that really has none."], "caution": "The crystal's structure or ground state is in some doubt; see the notes after the results.", "structure": {"cell": {"a": 5.12, "c": 8.762}, "sites": [["Mn", "2b", 0, 0, 0], ["Pt", "2c", "1/3", "2/3", 0.25], ["Ir", "2d", "2/3", "1/3", 0.25], ["O", "12i", 0.0072, 0.3537, 0.629]], "relaxed_in": "r²SCAN+U (U = 1.7 eV on Mn)", "starting_structure": "a calculated one from the Alexandria database"}, "values": {"sites": {"Ir": {"isomer_shift_mm_per_s": 0.09, "quadrupole_splitting_mm_per_s": 2.46, "Vzz_1e21_V_per_m2": 16.0, "asymmetry": 0, "Vzz_axis": "along c", "contact_hyperfine_field_T": null}}}, "ground_state": {"method": "r²SCAN+U", "program": "dft", "energy_above_hull_meV_per_atom": 127, "magnetic_order": "ferrimagnetic"}, "notes_on_the_results": {"notes": ["The parameters are for atoms at rest. Velocities are for the γ ray of 73 keV. They are calculated without the U, on the structure and in the magnetic order that r²SCAN+U gave. The splitting has the sign of eQVzz, for the ground level's tabulated quadrupole moment Q of +751 mb (Stone, IAEA, INDC(NDS)-0833, 2021).", "At Ir the calculation gives a contact hyperfine field of +65.3 T, counted as positive along the crystal's net spin moment.", "By Löwdin's projections in the DFT code, Ir's d orbitals hold 6.75 electrons, and dxy + dx²−y² − (dxz + dyz)/2 − dz² is +0.09, with z along the axis of Vzz. These counts move charge from anions to cations, so they compare only between sites with like neighbours, and to about 0.03 electron. A positive imbalance makes Vzz more positive, but uneven p orbitals, which aren't counted, often outweigh it.", "The isomer shift is against Ir metal, from the density at the nucleus by a straight line that is fitted to the measured shifts of 7 sites. So few sites make the known error itself unsure, and five of them are complex ions, which we calculated in salts of our own choice.", "The remaining notes are on the crystal's structure and ground state.", "The electrons with a U may settle in several states, and this is the lowest that a search found in this cell.", "The crystal comes out as a metal with its U, which suits insulators: a U favours moments, and an order of charges or orbitals that would open a gap can be missed."]}, "run_times": {"this_property": ["r²SCAN single point with electric field gradients (18 atoms, 1,029 k-points, spin-polarised): 95 s on 16 vCPUs (Intel Xeon).", "r²SCAN single point with electric field gradients on a coarser k-mesh as a check (18 atoms, 600 k-points, spin-polarised): 70 s on 4 vCPUs (Intel Xeon).", "r²SCAN single point (18 atoms, 48 k-points, spin-polarised): 67 s on 4 vCPUs (Intel Xeon).", "r²SCAN single point, 2 runs (18 atoms, 600 k-points, spin-polarised): 30 to 59 s each on 16 vCPUs.", "Together these used 58 vCPU-minutes."]}}